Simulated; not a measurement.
{"formula": "La3NiN", "space_group": "Pnma", "property": "optical response and colour of a metal", "method": {"name": "r²SCAN", "program": "dft", "known_error": "In our tests on 21 metals, its reflectance near 633 nm missed the measured one by 4 percentage points in the median, but by 19 to 28 in copper, TiN and AuAl₂, and in an earlier test by 38 in VN."}, "notes": ["The spectrum is that of independent particles, without local fields or spin–orbit coupling. The free electrons' damping isn't calculated, but taken as 0.1 eV. The transitions between bands are smeared by 0.1 eV, and their lifetimes, which would smooth peaks and dips, are left out.", "A reflectance is a flat surface's at normal incidence, and the colour is that of its mirror reflection in daylight. They and ε are means over polarisations. The film is free-standing and has that mean ε, and the sunlight is AM1.5G. The sphere is far smaller than the wavelength, and a value for a range is a mean over photon energy.", "r²SCAN misplaces the f levels of La, so the transitions from or to them are unreliable.", "The lowest plasmon is taken as the first energy at which ε₁ rises through zero with an ε₂ under 2, or under 5 if that zero is sharp. The strongest peak of energy loss can lie far higher. Over 8 eV ε₁ often grazes zero, so the plasmon can be many eV wide, and another zero could have counted. Its energy hasn't been tested against measurement."], "values": {"unscreened_plasma_energy_of_free_electrons_eV": 2.13, "least_unscreened_plasma_energy_over_polarisations_eV": 1.74, "polarisation_of_plasmon_and_onset": "along a", "lowest_plasmon_eV": 11.33, "interband_onset_eV": null, "reflectance_percent": {"450 nm": 44, "550 nm": 47, "633 nm": 51, "650 nm": 51}, "permittivity_at_633_nm": {"ε1": -1.5, "ε2": 15}, "interband_ε2": {"0.5 eV": 60, "0.75 eV": 46, "1 eV": 35, "1.25 eV": 26, "1.5 eV": 16, "2 eV": 15, "3 eV": 9.5, "5 eV": 6.0}, "plasmonic_quality_−ε1/ε2_at_633_nm": 0.1, "colour_CIELAB": {"L*": 74, "a*": 2, "b*": 4, "C*": 4}, "sunlight_absorbed_by_an_opaque_piece_percent": 46, "daylight_through_a_10_nm_film_percent": 34, "width_of_hyperbolic_range_eV": 0.0, "absorption_of_a_small_sphere_in_water_um2_per_um3": {"400 to 700 nm": 21, "700 to 1350 nm": 6.9}, "mean_interband_ε2_from_800_to_2500_nm": 35}, "structure": {"cell": {"a": 7.031, "b": 9.979, "c": 6.753}, "sites": [["La", "4c", 0.0505, 0.25, 0.1065], ["La", "8d", 0.1859, 0.0579, 0.6871], ["Ni", "4c", 0.4242, 0.25, 0.9717], ["N", "4a", 0, 0, 0]], "relaxed_in": "r²SCAN", "starting_structure": "a guess, made by putting other elements into another crystal's structure, and relaxing or resizing it with learned potentials"}, "ground_state": {"method": "r²SCAN", "program": "dft", "energy_above_hull_meV_per_atom": 1, "magnetic_order": "none"}, "notes_on_the_results": {"notes": ["The free electrons' plasma energy is 2.13 eV (2.3 along a, 2.3 along b and 1.7 along c). The plasmon is given for light polarised along a, where the crystal conducts best. That polarisation's ε₁ first rises through zero at 0.40 eV, but with an ε₂ of 69 that is too damped to count as a plasmon. The lowest zero that is sharp, or has little loss, is the plasmon at 11.33 eV.", "For light polarised along a, the ε₂ of the transitions between bands is already over 1 at 0.3 eV, the lowest energy that is looked at, so no onset is given. A clear window, in which it stays under 1 just above the plasmon, is looked for only where the plasmon lies under 5 eV.", "At 633 nm, depending on the polarisation, it reflects 54% along a, 46% along b and 52% along c, a contrast of 8 points.", "The absorption of a small sphere of it in water has no strong, clear peak between 0.5 and 5 eV, but rises to 83 μm² per μm³ by 5 eV. The sphere's plasmon needs ε₁ near −3.5 and a small ε₂.", "From 3.08 eV to 3.95 eV, ε₁ is negative for one polarisation and positive for another, and that is the widest of several such stretches. But to count as hyperbolic it has to be larger in size than ε₂ in both, and no such range is 0.05 eV wide. Within that stretch it comes nearest at 3.24 eV, where ε is −0.68 + 9.9i along a, 1.1 + 8.9i along b and 0.88 + 8.8i along c."]}, "run_times": {"this_property": ["r²SCAN single point with independent-particle optics (20 atoms, 144 k-points, 72-point k-mesh for the optics, 410 bands, k·p interpolation between the k-points): 2.3 min on 16 vCPUs (AMD EPYC)."]}}